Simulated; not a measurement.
{"formula": "Fe2RhAl4", "space_group": "P2/m", "property": "magnetic moments under pressure", "method": {"name": "r²SCAN, from cells of slightly less and more volume with the shape and atoms relaxed, at 0 K", "program": "dft", "known_error": "In our tests of r²SCAN on three strongly magnetic metals, the net moment's fall with pressure was within 12% of the measured one in two of them, but three times too small in YFe₂, and in 29 crystals whose d ln m/d ln V was 1 or more, another meta-GGA found no magnetic order in half, and typically differed by a factor of two in the rest."}, "notes": ["The remaining notes are on the crystal's structure and ground state.", "r²SCAN puts the magnetic metals Cr, Fe and Co too low in energy beside many of their compounds, so one that has been made can seem unstable, most of all where that element is among its competing phases.", "r²SCAN can give a metal moments that are too large, or that the real one lacks, and can choose the wrong order."], "values": {"log_moment_slope_with_log_volume": 1.53, "hydrostatic_bulk_modulus_GPa": 132}, "structure": {"cell": {"a": 5.029, "b": 4.231, "c": 5.066, "beta": 113.65}, "sites": [["Fe", "2m", 0.2179, 0, 0.7368], ["Rh", "1b", 0, 0.5, 0], ["Al", "1e", 0.5, 0.5, 0], ["Al", "1f", 0, 0.5, 0.5], ["Al", "2m", 0.2735, 0, 0.257]], "relaxed_in": "r²SCAN", "starting_structure": "a calculated one from the Alexandria database"}, "ground_state": {"method": "r²SCAN", "program": "dft", "energy_above_hull_meV_per_atom": 69, "magnetic_order": "antiferromagnetic"}, "notes_on_the_results": {"notes": ["With 2% less and more volume (steps of 0.02 in ln V), and the shape and atoms relaxed, in the same magnetic order, the pressure changes by +2.75 and −2.52 GPa, which is a bulk modulus of 132 GPa. Each 1% of volume changes a by 0.31%, b by 0.37% and c by 0.33%, and the angles too.", "The integral of the spin density's size, which is 0.70 μB per atom, changes by −3.12% when squeezed and by +3.01% when stretched, so d ln m/d ln V is 1.53.", "The remaining notes are on the crystal's structure and ground state.", "The crystal's relaxation began in space group Cmmm with 7 atoms in the primitive cell, and didn't keep that symmetry.", "Against the structure on which the magnetic orders were first compared, the lowest one's relaxation shifts atoms by up to 0.13 Å."]}, "run_times": {"this_property": ["r²SCAN relaxation in a fixed cell, 9 runs (14 atoms, 490 k-points, spin-polarised): from 25 s (2 steps) to 99 s (3 steps) on 16 vCPUs, summing to 7.1 min."]}}